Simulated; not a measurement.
{"formula": "Nb3Fe", "space_group": "P2_1/m", "property": "plasma frequency and Fermi velocity", "method": {"name": "r²SCAN", "program": "The DFT code and BoltzTraP2 26.3.1", "known_error": "In our tests on 28 metals, its plasma frequencies missed the measured ones by 13% in the median and were mostly too high, most of all in the magnets Fe and FeSn, at 1.7 and 2.6 times the measured."}, "notes": ["BoltzTraP2 interpolated the bands from 1224 irreducible k-points. The sums over the Fermi surface are at 300 K, without spin–orbit coupling. The plasma frequency is Drude's, unscreened. All electrons are taken to have one mean free path λ, which isn't calculated. Correlations that make electrons heavier are left out.", "These are the figures of the magnetic order that is given, and can change much with that order.", "The remaining notes are on the crystal's structure and ground state.", "r²SCAN puts the magnetic metals Cr, Fe and Co too low in energy beside many of their compounds, so one that has been made can seem unstable, most of all where that element is among its competing phases.", "r²SCAN can give a metal moments that are too large, or that the real one lacks, and can choose the wrong order."], "caution": "The crystal's structure or ground state is in some doubt; see the notes after the results.", "values": {"plasma_frequency_eV": 3.65, "rms_fermi_velocity_1e5_m_per_s": 3.39, "resistivity_times_mean_free_path_1e-16_ohm_m2": 13.2, "lowest_plasma_frequency_eV": 2.46, "highest_plasma_frequency_eV": 5.02, "resistivity_times_mean_free_path_along_best_axis_1e-16_ohm_m2": 7.24, "resistivity_times_mean_free_path_along_worst_axis_1e-16_ohm_m2": 27.0, "spin_polarisation_of_current_percent": -14}, "structure": {"cell": {"a": 3.045, "b": 8.611, "c": 5.176, "beta": 102.73}, "sites": [["Nb", "2e", 0.0814, 0.25, 0.1667], ["Nb", "4f", 0.3325, 0.0476, 0.7365], ["Fe", "2e", 0.7708, 0.25, 0.5662]], "relaxed_in": "r²SCAN", "starting_structure": "a calculated one from the Alexandria database"}, "ground_state": {"method": "r²SCAN", "program": "dft", "energy_above_hull_meV_per_atom": 148, "magnetic_order": "ferromagnetic", "kind_of_order_is_decided_in_this_method": false}, "notes_on_the_results": {"notes": ["The plasma frequency is 5.02 eV at 2° from a, 2.96 along b and 2.46 at 2° from the normal to the ab plane, with a root mean square of 3.65.", "The resistivity times λ is 7.24 × 10⁻¹⁶ Ω m² at 2° from a, 19.3 along b and 27.0 at 2° from the normal to the ab plane, with a harmonic mean of 13.2.", "The mean plasma frequency is 2.39 eV for the majority spin and 2.76 eV for the minority spin, which add in squares. In these sums the two spins have 0.36 and 0.37 states per eV and atom, with root-mean-square velocities of 3.16 and 3.59 × 10⁵ m/s. With one relaxation time, the current's spin polarisation is 14%, in favour of the minority spin.", "The remaining notes are on the crystal's structure and ground state.", "Another structure of this formula, one built by analogy with a form of Nb₃Os, in space group Pm-3n, lies 105 meV per atom below the crystal.", "The magnetic order is undecided, since the lowest states are too close to rank with confidence."]}, "run_times": {"this_property": ["r²SCAN single point with band energies, 6 runs (8 atoms, 720 k-points, spin-polarised): from 24 s (bands at 178 k-points) to 74 s (bands at 320 k-points) on 16 vCPUs, summing to 5.2 min.", "BoltzTraP2, band interpolation and Boltzmann transport, 3 runs (8 atoms, 15 bands): from 5 s (178 irreducible k-points) to 11 s (1,224 irreducible k-points) on 4 vCPUs (AMD EPYC), summing to 22 s.", "Together these used 84 vCPU-minutes."]}}